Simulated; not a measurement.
{"material": "AlN with Ca on 8.33% of the cation sites and Sn on 8.33% of the cation sites, stress-free", "wanted": "its permittivity, stiffness and piezoelectric constants", "series": ["AlN with 4 Ca on cation sites and 4 X on cation sites, in a cell of 48 formula units, stress-free: the element X changes", "AlN with 4 X on cation sites and 4 Sn on cation sites, in a cell of 48 formula units, stress-free: the element X changes", "AlN with n Ca on cation sites and n Sn on cation sites, in a cell of 48 formula units, stress-free: the number n changes"], "method": "Plane-wave PAW DFT in our DFT code, at 0 K, in a neutral periodic cell of 48 formula units, Al40Ca4Sn4N48, with a smooth cutoff centred at 570 eV (510 in HSE06). Structures were searched with the learned potential PET-MAD, and relaxed on the forces of r²SCAN+rVV10. The cations are in one fixed quasi-random arrangement. The cell's a and c are relaxed, and it keeps its hexagonal shape. Values in r²SCAN, PBEsol, LDA and HSE06 are each relaxed again in that functional, on its own lattice. Gaps are between the last filled and the first empty level on four k-points that include Γ, after a search for lower electronic states. Optical permittivities and Born charges are by perturbation theory, on k-points that our DFT code refines. The ions' harmonic response, the stiffness and the Berry phases are by finite differences on the k-point (¼, ¼, ¼), and in HSE06 on those four points.", "definitions": "Permittivities are relative and at fixed strain, stiffnesses are at fixed field, and piezoelectric constants are the proper ones. All are those of one domain, with no part from moving walls, hopping defects or a change of phase. Axis 3 is c, from a cation to the anion that it bonds along c, and the tensors are averaged about it. d33f = e33/C33 and e31f = e31 − e33·C13/C33 are a clamped film's, kt² = e33²/(e33² + ε₀·ε33·C33), and the sound speed is the longitudinal one at open circuit. The effective polar frequency is that at which one vibration with all the Born charges' strength would give the ions' part of the permittivity. The shifts are means along axis 3, for a field or a strain along it, and linearity is tested only there. Coordinations are Hoppe's effective ones.", "known_errors": ["Mean errors of r²SCAN+rVV10 against measurements at room temperature, with marks that were set beforehand: undoped wurtzites' stiffness, 5% on 15 values (mark 10%); undoped wurtzites' piezoelectric constants, 17% on 6 values (mark 20%); undoped wurtzites' static permittivity, 8% on 5 values (mark 15%); AlScN's stiffness, 5% on 14 values (mark 10%) and 8% on 6 changes with doping (mark 50%); AlScN's piezoelectric constants e, 10% on 11 values (mark 20%) and 22% on 2 changes with doping (mark 50%); AlScN's piezoelectric constants d, 13% on 7 values (mark 30%); d33 in wurtzite alloys other than AlScN, 57% on 4 values (mark 30%), which misses; their gain in d33, 37% on 6 changes with doping (mark 50%); AlN alloys' coupling, 36% on 7 values (mark 30%) and 65% on 2 changes with doping (mark 50%), which misses; AlN alloys' sound speed, 6% on 5 values (mark 7%) and 20% on 3 changes with doping (mark 50%); AlN alloys' static permittivity, 19% on 8 values (mark 20%); wurtzites' optical permittivity, 12% on 11 values (mark 10%) and 37% on 5 changes with doping (mark 50%), which misses.", "For AlN and its alloys alone, the sizes were off by these amounts: static permittivity −35 to +15% (9 values); constants e −13 to +24% (14 values); constants d −22 to +28% (9 values); coupling −4 to +94% (7 values); stiffness −16 to +14% (19 values); optical permittivity −6 to −3% (3 values).", "Most alloys' measured values are films' or resonators', and laboratories differ by up to about half, so that error may not all be the method's. Strained films, GaN's piezoelectric constants and hosts other than AlN, GaN and ZnO weren't checked against measurements.", "Against denser k-meshes, in three alloys, the semilocal permittivities, stiffnesses and e33 moved by 0.2% at most, and the shears' e by under 2%.", "In 8 polar cells VASP, along our DFT code's patterns of shifts, differed on average by 12.6% in the ions' part of ε33, 1.2% in e33 and 0.3% in C33.", "In 12 nitride alloys, the standard deviation between two or three quasi-random arrangements was 0 to 8% in e33, 1 to 12% in d33f and 0 to 5% in ε33."], "phases": {"wurtzite": {"static_permittivity_33": {"r²SCAN+rVV10": 10.32, "r²SCAN": 10.37, "PBEsol": 11.09, "LDA": 10.79, "HSE06": 10.24}, "static_permittivity_11": {"r²SCAN+rVV10": 8.58, "r²SCAN": 8.61, "PBEsol": 9.16, "LDA": 8.93, "HSE06": 8.47}, "optical_permittivity_33": {"r²SCAN+rVV10": 4.77, "r²SCAN": 4.75, "PBEsol": 5.24, "LDA": 5.12, "HSE06": 4.6}, "optical_permittivity_11": {"r²SCAN+rVV10": 4.57, "r²SCAN": 4.55, "PBEsol": 4.98, "LDA": 4.88, "HSE06": 4.42}, "e33_C_per_m2": {"r²SCAN+rVV10": 1.51, "r²SCAN": 1.46, "PBEsol": 1.57, "LDA": 1.64, "HSE06": 1.51}, "e31_C_per_m2": {"r²SCAN+rVV10": -0.62, "r²SCAN": -0.6, "PBEsol": -0.65, "LDA": -0.68, "HSE06": -0.61}, "e15_C_per_m2": {"r²SCAN+rVV10": -0.39, "r²SCAN": -0.37, "PBEsol": -0.4, "LDA": -0.43, "HSE06": -0.38}, "d33_pm_per_V": {"r²SCAN+rVV10": 6.8, "r²SCAN": 6.5, "PBEsol": 7.9, "LDA": 7.9, "HSE06": 6.9}, "d31_pm_per_V": {"r²SCAN+rVV10": -2.9, "r²SCAN": -2.8, "PBEsol": -3.4, "LDA": -3.4, "HSE06": -2.9}, "d15_pm_per_V": {"r²SCAN+rVV10": -3.9, "r²SCAN": -3.7, "PBEsol": -4.5, "LDA": -4.5, "HSE06": -3.8}, "d33f_pm_per_V": {"r²SCAN+rVV10": 4.78, "r²SCAN": 4.63, "PBEsol": 5.39, "LDA": 5.37, "HSE06": 4.81}, "e31f_C_per_m2": {"r²SCAN+rVV10": -1.15, "r²SCAN": -1.09, "PBEsol": -1.23, "LDA": -1.29, "HSE06": -1.14}, "thickness_coupling_kt2_percent": {"r²SCAN+rVV10": 7.3, "r²SCAN": 6.9, "PBEsol": 8.0, "LDA": 8.4, "HSE06": 7.4}, "C33_GPa": {"r²SCAN+rVV10": 316, "r²SCAN": 315, "PBEsol": 292, "LDA": 306, "HSE06": 314}, "C11_GPa": {"r²SCAN+rVV10": 339, "r²SCAN": 337, "PBEsol": 316, "LDA": 331, "HSE06": 340}, "C12_GPa": {"r²SCAN+rVV10": 131, "r²SCAN": 128, "PBEsol": 126, "LDA": 133, "HSE06": 130}, "C13_GPa": {"r²SCAN+rVV10": 110, "r²SCAN": 108, "PBEsol": 108, "LDA": 115, "HSE06": 111}, "C44_GPa": {"r²SCAN+rVV10": 99, "r²SCAN": 100, "PBEsol": 91, "LDA": 94, "HSE06": 100}, "sound_speed_along_c_km_per_s": {"r²SCAN+rVV10": 9.62, "r²SCAN": 9.61, "PBEsol": 9.31, "LDA": 9.44, "HSE06": 9.6}, "gap_eV": {"r²SCAN+rVV10": 2.45, "r²SCAN": 2.46, "PBEsol": 1.95, "LDA": 2.09, "HSE06": 3.36}, "lattice_constants_A": {"r²SCAN+rVV10": [3.19, 5.09], "r²SCAN": [3.195, 5.098], "PBEsol": [3.197, 5.097], "LDA": [3.172, 5.055], "HSE06": [3.191, 5.086]}, "what_explains_them_in_r²SCAN+rVV10": {"c_over_a": 1.596, "mean_u": 0.383, "least_and_most_buckling_of_a_column_A": [0.3, 0.7], "volume_per_cation_site_A3": 22.43, "density_g_per_cm3": 3.682, "by_element": {"Al": {"coordination": 3.9, "bond_A": 1.9, "bader_charge_e": 2.49, "born_charge_11_33_e": [2.55, 2.69], "shift_against_N_pm_per_MV_per_cm": 0.23, "shift_against_N_pm_per_percent_of_strain": 0.82}, "Ca": {"coordination": 4.0, "bond_A": 2.24, "bader_charge_e": 1.43, "born_charge_11_33_e": [2.16, 2.27], "shift_against_N_pm_per_MV_per_cm": 0.26, "shift_against_N_pm_per_percent_of_strain": 2.31}, "Sn": {"coordination": 4.1, "bond_A": 2.059, "bader_charge_e": 2.04, "born_charge_11_33_e": [3.19, 3.55], "shift_against_N_pm_per_MV_per_cm": 0.37, "shift_against_N_pm_per_percent_of_strain": 1.52}, "N": {"coordination": 3.7, "bond_A": 1.917, "bader_charge_e": -2.37, "born_charge_11_33_e": [-2.57, -2.72]}}, "largest_shear_stress_that_the_held_shape_leaves_GPa": 0.8, "effective_polar_frequency_11_33_per_cm": [616, 553], "ions'_part_of_the_permittivity_33": {"linear": 5.55, "between fields of ±1 MV/cm": 5.55}, "with_the_ions_clamped": {"e33_C_per_m2": -0.43, "C33_GPa": 425}, "ions'_part_of_e33_C_per_m2": {"linear": 1.94, "between strains of ±0.5%": 1.94}}}}, "changes": {"from": "AlN, stress-free", "the wurtzite phase's static permittivity along c": {"r²SCAN+rVV10": 1.17, "r²SCAN": 1.2, "PBEsol": 1.3, "LDA": 1.26, "HSE06": 1.09, "methods_agree_on_the_sign": "yes"}, "the wurtzite phase's e33, in C/m²": {"r²SCAN+rVV10": 0.0, "r²SCAN": 0.0, "PBEsol": -0.02, "LDA": 0.0, "HSE06": -0.02, "methods_agree_on_the_sign": "too close to tell"}, "the wurtzite phase's d33 with its plane clamped, in pm/V": {"r²SCAN+rVV10": 0.86, "r²SCAN": 0.82, "PBEsol": 0.91, "LDA": 0.94, "HSE06": 0.79, "methods_agree_on_the_sign": "yes"}, "the wurtzite phase's thickness coupling kt², in %": {"r²SCAN+rVV10": 0.5, "r²SCAN": 0.5, "PBEsol": 0.4, "LDA": 0.5, "HSE06": 0.3, "methods_agree_on_the_sign": "yes"}, "the wurtzite phase's C33, in GPa": {"r²SCAN+rVV10": -68, "r²SCAN": -69, "PBEsol": -62, "LDA": -65, "HSE06": -67, "methods_agree_on_the_sign": "yes"}}, "r²SCAN+rVV10_structure_of_the_wurtzite_phase": {"cell_A": [[9.57, 0.0, 0.0], [0.0, 11.05, 0.0], [0.0, 0.0, 10.18]], "fractional_positions": {"Al": "0.0007 0.9988 0.9974; 0.1636 0.2468 0.9964; 0.0010 0.1623 0.2476; 0.1621 0.4076 0.2501; 0.9971 0.9989 0.5000; 0.1615 0.2502 0.4995; 0.9971 0.1656 0.7478; 0.1607 0.4087 0.7517; 0.0049 0.5016 0.9932; 0.1585 0.7541 0.0027; 0.0003 0.6705 0.2548; 0.1597 0.9237 0.2492; 0.9962 0.5020 0.5093; 0.1533 0.7575 0.5022; 0.9984 0.6682 0.7489; 0.1579 0.9191 0.7538; 0.3299 0.9966 0.9940; 0.4999 0.2535 0.0043; 0.3306 0.1709 0.2442; 0.5015 0.4060 0.2454; 0.5007 0.2449 0.4939; 0.3311 0.1577 0.7521; 0.3284 0.4931 0.0107; 0.4997 0.7499 0.9983; 0.5053 0.9272 0.2552; 0.5101 0.7565 0.5075; 0.4988 0.9162 0.7515; 0.8314 0.2534 0.9881; 0.6673 0.1604 0.2547; 0.6717 0.9970 0.5027; 0.8342 0.2453 0.5046; 0.6647 0.1650 0.7417; 0.8379 0.4188 0.7516; 0.6657 0.5014 0.9956; 0.8417 0.7500 0.9915; 0.8370 0.9231 0.2555; 0.6748 0.5007 0.5107; 0.8382 0.7529 0.5085; 0.6754 0.6717 0.7495; 0.8407 0.9151 0.7479", "Ca": "0.3325 0.0073 0.4972; 0.5077 0.4002 0.7555; 0.3304 0.6745 0.7621; 0.6680 0.0045 0.9871", "Sn": "0.3278 0.6704 0.2341; 0.3308 0.4946 0.4971; 0.8399 0.4115 0.2493; 0.6734 0.6740 0.2535", "N": "0.9974 0.0030 0.1865; 0.1599 0.2487 0.1842; 0.9975 0.1661 0.4370; 0.1451 0.4139 0.4350; 0.9982 0.0053 0.6872; 0.1628 0.2447 0.6898; 0.9968 0.1662 0.9371; 0.1659 0.4131 0.9422; 0.0118 0.5076 0.1848; 0.1489 0.7602 0.1897; 0.9950 0.6618 0.4403; 0.1412 0.9089 0.4284; 0.0016 0.4992 0.6948; 0.1400 0.7637 0.6829; 0.0042 0.6632 0.9382; 0.1630 0.9160 0.9454; 0.3324 0.0015 0.1944; 0.5053 0.2434 0.1919; 0.3283 0.2014 0.4229; 0.5192 0.4152 0.4373; 0.3265 0.9933 0.7168; 0.4938 0.2146 0.6711; 0.3336 0.1687 0.9446; 0.4961 0.4215 0.9756; 0.3300 0.4842 0.2048; 0.5053 0.7652 0.1858; 0.3334 0.6796 0.4454; 0.5237 0.9070 0.4351; 0.3132 0.4868 0.6901; 0.5254 0.7592 0.6859; 0.3276 0.6618 0.9920; 0.4769 0.9011 0.9343; 0.6722 0.0002 0.2088; 0.8329 0.2383 0.1818; 0.6715 0.1661 0.4413; 0.8352 0.4141 0.4511; 0.6728 0.9981 0.6971; 0.8338 0.2529 0.6899; 0.6618 0.2001 0.9224; 0.8370 0.4218 0.9443; 0.6615 0.4980 0.1865; 0.8471 0.7576 0.1849; 0.6726 0.6641 0.4524; 0.8354 0.9142 0.4443; 0.6909 0.5120 0.6900; 0.8376 0.7509 0.6921; 0.6688 0.6678 0.9444; 0.8595 0.9042 0.9296"}}, "run_times": ["one phase's search with PET-MAD, and its r²SCAN+rVV10 relaxations in our DFT code, 2 runs (96 atoms): 83 to 123 s each on 8 vCPUs (AMD EPYC, Intel Xeon).", "r²SCAN+rVV10 relaxations and responses to fields and strains, for 1 phase, in our DFT code (96 atoms): 525 s on 16 vCPUs (AMD EPYC).", "the phases relaxed again in r²SCAN, in our DFT code, with steps from PET-MAD (96 atoms): 44 s on 8 vCPUs (Intel Xeon).", "r²SCAN relaxations and responses to fields and strains, for 1 phase, in our DFT code (96 atoms): 931 s on 16 vCPUs (Intel Xeon).", "the phases relaxed again in PBEsol, in our DFT code, with steps from PET-MAD (96 atoms): 31 s on 8 vCPUs (AMD EPYC).", "PBEsol relaxations and responses to fields and strains, for 1 phase, in our DFT code (96 atoms): 477 s on 16 vCPUs (AMD EPYC).", "the phases relaxed again in LDA, in our DFT code, with steps from PET-MAD (96 atoms): 45 s on 8 vCPUs (AMD EPYC).", "LDA relaxations and responses to fields and strains, for 1 phase, in our DFT code (96 atoms): 283 s on 16 vCPUs (AMD EPYC).", "HSE06 relaxations and responses to fields and strains, for 1 phase, in our DFT code (96 atoms): 6,710 s on 16 vCPUs (Intel Xeon)."]}